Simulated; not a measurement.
{"formula": "Nb3NiAl3Si2", "space_group": "P-62m", "property": "optical response and colour of a metal", "method": {"name": "r²SCAN", "program": "dft", "known_error": "In our tests on 21 metals, its reflectance near 633 nm missed the measured one by 4 percentage points in the median, but by 19 to 28 in copper, TiN and AuAl₂, and in an earlier test by 38 in VN."}, "notes": ["The spectrum is that of independent particles, without local fields or spin–orbit coupling. The free electrons' damping isn't calculated, but taken as 0.1 eV. The transitions between bands are smeared by 0.1 eV, and their lifetimes, which would smooth peaks and dips, are left out.", "A reflectance is a flat surface's at normal incidence, and the colour is that of its mirror reflection in daylight. They and ε are means over polarisations. The film is free-standing and has that mean ε, and the sunlight is AM1.5G. The sphere is far smaller than the wavelength, and a value for a range is a mean over photon energy. The dip is the lowest clear local minimum from 390 to 750 nm, and its place is only rough.", "The lowest plasmon is taken as the first energy at which ε₁ rises through zero with an ε₂ under 2, or under 5 if that zero is sharp. The strongest peak of energy loss can lie far higher. Over 8 eV ε₁ often grazes zero, so the plasmon can be many eV wide, and another zero could have counted. Its energy hasn't been tested against measurement."], "structure": {"cell": {"a": 6.582, "c": 3.507}, "sites": [["Nb", "3f", 0.4057, 0, 0], ["Ni", "1a", 0, 0, 0], ["Al", "3g", 0.752, 0, 0.5], ["Si", "2d", "1/3", "2/3", 0.5]], "relaxed_in": "r²SCAN", "starting_structure": "a calculated one from the Alexandria database"}, "values": {"unscreened_plasma_energy_of_free_electrons_eV": 1.79, "least_unscreened_plasma_energy_over_polarisations_eV": 1.59, "polarisation_of_plasmon_and_onset": "along c", "lowest_plasmon_eV": 19.28, "interband_onset_eV": null, "reflectance_percent": {"450 nm": 51, "550 nm": 42, "633 nm": 62, "650 nm": 64}, "permittivity_at_633_nm": {"ε1": -8.1, "ε2": 18}, "dip_in_reflectance": {"wavelength_nm": 560, "reflectance_percent": 41}, "interband_ε2": {"0.5 eV": 63, "0.75 eV": 48, "1 eV": 29, "1.25 eV": 32, "1.5 eV": 49, "2 eV": 16, "3 eV": 17, "5 eV": 15}, "plasmonic_quality_−ε1/ε2_at_633_nm": 0.44, "colour_CIELAB": {"L*": 74, "a*": 11, "b*": -5, "C*": 12}, "sunlight_absorbed_by_an_opaque_piece_percent": 43, "daylight_through_a_10_nm_film_percent": 30, "width_of_hyperbolic_range_eV": 0.0, "absorption_of_a_small_sphere_in_water_um2_per_um3": {"400 to 700 nm": 13, "700 to 1350 nm": 3.0}, "mean_interband_ε2_from_800_to_2500_nm": 42}, "ground_state": {"method": "r²SCAN", "program": "dft", "energy_above_hull_meV_per_atom": 61, "magnetic_order": "none"}, "notes_on_the_results": {"notes": ["The free electrons' plasma energy is 1.79 eV (1.6 across c and 2.1 along c). The plasmon is given for light polarised along c, where the crystal conducts best. That polarisation's ε₁ first rises through zero at 0.17 eV, but with an ε₂ of 91 that is too damped to count as a plasmon. The lowest zero that is sharp, or has little loss, is the plasmon at 19.28 eV.", "Up to 8 eV, the mean ε₂ of the transitions between bands has local peaks of 64 at 0.5 eV, 51 at 1.6 eV, 20 at 2.7 eV and 15 at 4.9 eV. For light polarised along c, the ε₂ of the transitions between bands is already over 1 at 0.3 eV, the lowest energy that is looked at, so no onset is given. A clear window, in which it stays under 1 just above the plasmon, is looked for only where the plasmon lies under 5 eV.", "At 633 nm, depending on the polarisation, it reflects 65% across c and 56% along c, a contrast of 9 points.", "Between 0.5 and 5 eV, a small sphere of it in water absorbs with its most prominent peak at 2.09 eV, where its cross-section for each volume is 17 μm² per μm³ and ε is 0.50 + 11i for the polarisation that absorbs most. By 5 eV that cross-section has risen further, to 34. The sphere's plasmon needs ε₁ near −3.5 and a small ε₂.", "From 4.54 eV to 5.11 eV, ε₁ is negative for one polarisation and positive for another, and that is the widest of several such stretches. But to count as hyperbolic it has to be larger in size than ε₂ in both, and no such range is 0.05 eV wide. Within that stretch it comes nearest at 4.76 eV, where ε is 4.3 + 14i across c and −2.1 + 15i along c."]}, "run_times": {"this_property": ["r²SCAN single point with independent-particle optics (9 atoms, 588 k-points, 99 bands, k·p interpolation between the k-points): 57 s on 4 vCPUs (AMD EPYC)."]}}